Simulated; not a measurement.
{"formula": "DyIrSi3", "space_group": "I4mm", "property": "Seebeck coefficient against doping and temperature", "of": {"carriers": "holes"}, "method": {"name": "Boltzmann equation at a constant relaxation time, on r²SCAN's bands with spin–orbit coupling", "program": "VASP 6.6.1 and BoltzTraP2 26.3.1", "known_error": "In our tests on six undoped semimetals at 300 K, it had the wrong sign in four, and missed the measured coefficients by 9 to 177 μV/K. In later tests with our DFT code on ScAs and WSi₂, whose bands overlap by over 1 eV, it had the right signs, and missed their small coefficients by up to 7 μV/K. Our only test on a doped crystal whose bands overlap by over 0.1 eV in r²SCAN was Cu₃SbSe₄, which is really a semiconductor, and there it missed measured coefficients by up to 340 μV/K."}, "notes": ["The bands are VASP's, with its own PAW files, since our DFT code can't give spin–orbit coupling with the PAW files that we made to hold 4f in the core. So their gap without the coupling can differ from the ground state's.", "Each mass is that of one parabolic band with as many holes and the same conductivity or Seebeck coefficient. Those are of the holes alone, and count the undoped crystal's own among them.", "The values without an axis are for grains of all orientations side by side.", "While one sign of carrier conducts, the coefficient depends on how the relaxation time changes with energy, and not on its length. The second set of values has scattering in proportion to the density of states, which in doped crystals missed measurements by more, nearly always falling short, and sometimes had the wrong sign. Among undoped semimetals it had the measured sign in CoSi, NbP, NbAs, TaAs and ScAs, but on r²SCAN's bands not in Fe₂VAl.", "Doping only moves the Fermi level in the static crystal's bands, which is crude at 10²¹ per cm³. Phonon drag and polarons are left out, and whether the crystal can be so doped or so heated isn't calculated.", "The remaining notes are on the crystal's structure and ground state.", "A real form can lie above another if it is made at high pressure or temperature. DFT can also misrank two forms, as r²SCAN puts rutile above anatase, and hcp Co above bcc.", "Dy is calculated as trivalent, with its 4f electrons held in the core, so their moment and levels are left out. Its PAW file is pslibrary's, regenerated with an added f projector that was set by agreement with VASP.", "The ground state's values with spin–orbit coupling are our DFT code's without it, plus the changes that VASP finds in r²SCAN, since our DFT code can't add it with our PAW files that hold 4f electrons in the core."], "caution": "Some of these results are doubtful; see the notes after them.", "structure": {"cell": {"a": 4.166, "c": 9.775}, "sites": [["Dy", "2a", 0, 0, 0], ["Ir", "2a", 0, 0, 0.3449], ["Si", "2a", 0, 0, 0.5822], ["Si", "4b", 0, 0.5, 0.2323]], "relaxed_in": "r²SCAN", "starting_structure": "a calculated one from the Materials Project"}, "values": {"net_doping_per_cm3": [1e+18, 1e+19, 1e+20, 1e+21], "seebeck_coefficient_microvolt_per_K": {"300 K": [2, 2, 2, 3], "600 K": [3, 4, 4, 4], "900 K": [5, 5, 5, 6]}, "seebeck_coefficient_with_scattering_by_density_of_states_microvolt_per_K": {"300 K": [7, 7, 7, 6], "600 K": [11, 11, 11, 9], "900 K": [14, 14, 14, 12]}, "seebeck_coefficient_by_axis_microvolt_per_K": {"a": {"300 K": [2, 2, 2, 2], "600 K": [2, 2, 2, 3], "900 K": [1, 1, 1, 3]}, "c": {"300 K": [4, 4, 4, 3], "600 K": [7, 7, 7, 7], "900 K": [12, 12, 12, 11]}}, "conductivity_over_relaxation_time_1e18_per_ohm_m_s": {"300 K": [340, 340, 340, 350], "600 K": [340, 340, 340, 350], "900 K": [340, 340, 350, 350]}, "conductivity_over_relaxation_time_by_axis_1e18_per_ohm_m_s": {"a": {"300 K": [340, 340, 340, 350], "600 K": [340, 340, 350, 350], "900 K": [350, 350, 350, 350]}, "c": {"300 K": [340, 340, 340, 350], "600 K": [340, 340, 340, 350], "900 K": [340, 340, 340, 350]}}, "undoped_seebeck_coefficient_microvolt_per_K": {"300 K": 2, "600 K": 3, "900 K": 5}, "undoped_seebeck_coefficient_with_scattering_by_density_of_states_microvolt_per_K": {"300 K": 7, "600 K": 11, "900 K": 14}, "undoped_seebeck_coefficient_by_axis_microvolt_per_K": {"a": {"300 K": 2, "600 K": 2, "900 K": 1}, "c": {"300 K": 4, "600 K": 7, "900 K": 12}}, "undoped_conductivity_over_relaxation_time_1e18_per_ohm_m_s": {"300 K": 340, "600 K": 340, "900 K": 340}, "undoped_conductivity_over_relaxation_time_by_axis_1e18_per_ohm_m_s": {"a": {"300 K": 340, "600 K": 340, "900 K": 350}, "c": {"300 K": 340, "600 K": 340, "900 K": 340}}, "undoped_carriers_of_each_sign_per_cm3": {"300 K": 3.4e+21, "600 K": 3.4e+21, "900 K": 3.5e+21}, "fermi_level_below_the_valence_band_top_eV": {"300 K": [0.67, 0.67, 0.68, 0.74], "600 K": [0.67, 0.67, 0.68, 0.74], "900 K": [0.68, 0.68, 0.68, 0.75]}, "conductivity_mass_in_electron_masses": {"300 K": [0.67, 0.67, 0.67, 0.64], "600 K": [0.67, 0.67, 0.66, 0.65], "900 K": [0.66, 0.66, 0.66, 0.65]}, "seebeck_mass_in_electron_masses": {"300 K": [1.3, 1.3, 1.3, 1.3], "600 K": [1.2, 1.2, 1.2, 1.2], "900 K": [1.2, 1.2, 1.2, 1.2]}, "highest_power_factor_over_relaxation_time_1e10_W_per_m_K2_s": {"300 K": 0.26, "600 K": 0.69, "900 K": 1.1}, "doping_at_that_power_factor_per_cm3": {"300 K": 8e+20, "600 K": 1e+21, "900 K": 1e+21}, "seebeck_coefficient_at_that_power_factor_microvolt_per_K": {"300 K": 3, "600 K": 4, "900 K": 6}, "overlap_of_these_bands_eV": 1.95}, "ground_state": {"method": "r²SCAN", "program": "our DFT code", "energy_above_hull_meV_per_atom": 25, "magnetic_order_without_4f_moments": "none"}, "notes_on_the_results": {"notes": ["The undoped crystal's own electrons and holes change the coefficient by 10 μV/K or more up to 10²¹ per cm³ at 300 K, up to 10²¹ at 600 K and up to 10²¹ at 900 K, and the second set's often at heavier doping and lower temperature too. Those values hang on the overlap, and on giving electrons and holes the same relaxation time. In our DFT code and without spin–orbit coupling, HSE06 gives these bands no gap.", "The bands have an overlap of 1.95 eV, against an overlap of 1.90 eV without spin–orbit coupling. A narrow gap or an overlap can change much with the method, and these results with it. The 4f electrons of Dy are held in the core. That leaves out their moments, which would scatter the carriers, and their levels, which may lie in the gap and trap them.", "Within 0.3 eV of their top, the valence bands have maxima at a point near k = (0.04, 0.04, 1) (one valley, in one spin–orbit branch), at a point near k = (0.25, 0, 1) (4 valleys, in one spin–orbit branch, 0.05 eV lower) and at a point near k = (0.26, 0, 0.99) (4 valleys, in one spin–orbit branch, 0.12 eV lower). Here k is in the reciprocal axes of the conventional cell. Valleys with a barrier of under 15 meV between them count as one. Where the coupling parts the spins, a valley that is named for a point may lie beside it.", "BoltzTraP2 interpolated the bands from 821 k-points that symmetry leaves distinct, and misses further points in and around the overlap by about 4 meV.", "If the real crystal has a gap, even HSE06 may leave it too narrow or closed, since the structure was relaxed without one, which can move the bonds that set it.", "The undoped values hang on the overlap, and the coefficient above all on the assumption that electrons and holes have the same relaxation time.", "The highest power factor is sought among the dopings of 10¹⁷ to 10²¹ per cm³ that give the coefficient the carriers' own sign, and leave the Fermi level within 0.5 eV of the overlap. At 600 and 900 K it is still rising at one of those limits. At 300, 600 and 900 K its coefficient is under 100 μV/K in size, so the carriers' own conduction of heat would leave a poor thermoelectric.", "The remaining notes are on the crystal's structure and ground state.", "The crystal lies 25 meV per atom above another structure of this formula, one from our own calculations in space group P-6m2."]}, "run_times": {"this_property": ["VASP, r²SCAN single point, 2 runs (5 atoms): 32 s (75 k-points, light settings) and 1.9 min (512 k-points) on 4 vCPUs (AMD EPYC).", "VASP, r²SCAN single point with band energies (5 atoms, 512 k-points, bands at 153 k-points): 3.2 min on 4 vCPUs (AMD EPYC).", "VASP, r²SCAN+SOC single point with band energies, 4 runs (5 atoms, 600 k-points): from 9.2 min (bands at 60 k-points) to 14 min (bands at 273 k-points) on 16 vCPUs, summing to 49 min.", "BoltzTraP2, band interpolation and Boltzmann transport (5 atoms, 12 bands, 821 irreducible k-points): 54 s on 4 vCPUs (AMD EPYC).", "BoltzTraP2, band interpolation and search for valleys (5 atoms, 12 bands, 821 irreducible k-points): 47 s on 4 vCPUs (AMD EPYC).", "Together these used 14 vCPU-hours."]}}